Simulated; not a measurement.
{"formula": "Au8Si", "space_group": "I4/mmm", "property": "Bader charges", "method": {"name": "r²SCAN, with Bader's analysis of the density", "program": "our DFT code", "known_error": "In our tests on over 100 crystals, our DFT code's and VASP's mean charges of an element differed by 0.01 e in the median, and by about 0.3 e at most, in perchlorates, where our DFT code's match a calculation with all the electrons."}, "notes": ["A Bader charge is not an oxidation state: in a salt it's usually smaller, and in an alloy it also counts how the atoms share the space.", "Our own script averages the atoms' charges, and gives any maximum of the density on a bond between two like atoms of a non-metal or metalloid to those atoms.", "Electrons between the atoms, as in an electride, count as an atom's unless the density has a maximum there.", "The values leave out spin–orbit coupling."], "values": {"mean_charges_e": {"Au": -0.07, "Si": 0.57}, "mean_basin_volumes_Å3": {"Au": 17.7, "Si": 13.9}}, "structure": {"cell": {"a": 8.753, "c": 4.059}, "sites": [["Au", "8h", 0.3373, 0.3373, 0], ["Au", "8i", 0.3304, 0, 0], ["Si", "2a", 0, 0, 0]], "relaxed_in": "r²SCAN", "starting_structure": "a calculated one from the Alexandria database"}, "ground_state": {"method": "r²SCAN", "program": "our DFT code", "energy_above_hull_meV_per_atom": 116, "magnetic_order": "none"}, "run_times": {"this_property": ["Our DFT code, r²SCAN single point with Bader charges (9 atoms, 648 k-points): 63 s on 4 vCPUs (Intel Xeon)."]}}